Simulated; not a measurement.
{"formula": "Ga3AlP4", "space_group": "I-42m", "property": "barrier to an ion's migration", "of": {"ion": "Al", "charge": 3, "mechanism": "interstitial", "path": "the easiest that leads in all three directions"}, "method": {"name": "r²SCAN in a supercell, on paths from nudged elastic bands in the learned potential PET-MAD", "program": "The DFT code, with UPET 0.3.1 and ASE 3.30 for the paths", "known_error": "For insulators' own interstitials we have compared only four barriers with measurements, and plain r²SCAN was 0.2 to 0.4 eV too low for F in three fluorites, and 0.06 for Ag in AgBr; the highest of those barriers is about 1.0 eV."}, "notes": ["The barrier is the least energy, above the lowest form of one isolated interstitial, at which the hops that were found join into one network in three directions. The energy to make the interstitial, its binding to other defects, and zero-point motion are left out.", "The supercell has 64 atoms and repeats every 10.9 Å, with the crystal's lattice held. The interstitial is made by adding Al³⁺, against a uniform background charge, so no polaron goes with it. A real interstitial may take a lower charge than that.", "The potential's own figures, the hops' lengths and the size corrections come from structures that the learned potential PET-MAD relaxed and DFT didn't. The potential was trained on r²SCAN, and has no notion of charge.", "Each energy has its own size correction, for the strain between the defect and its periodic copies, which the potential finds in a cell of 320 atoms.", "The search follows a limited number of forms and hops, and can miss a lower path.", "Fixed settings of the search for hops, unless a run says otherwise: BFGS relaxes the defect's forms to 0.015 eV/Å or for 150 steps, whichever comes first. Each hop is first relaxed halfway along, in up to 5 of the roomiest ways past the atoms in between. Only hops that may bear on a barrier, and a few more, get a band, by one of those ways. Another way gets one only if its middle lies below that band's top, so a lower way can be missed. A band starts with 5 to 9 images between its ends, and has springs of 1 eV/Å² and the improved tangent. FIRE moves it to 0.3 eV/Å or for 25 steps, and then, with its top image climbing and looser limits for the others, to 0.04 eV/Å or for 80 steps. A band that passes a resting place is split there. A top image that hasn't settled is then moved on its own, by BFGS. A hop is given up if its ends relax to other places, if over 0.12 eV/Å is left on its top image, or if an atom jumps over 2.2 Å between images. In a larger cell BFGS relaxes each form and saddle to 0.01 eV/Å or for 110 steps, with a saddle kept from moving along its unstable mode, or along its band if none is found. It counts as lost there if its fastest atom's distance to one of its 4 nearest neighbours changes by over 0.3 Å. Any band still running 120 minutes into the search is stopped, and so is any relaxation at 180 minutes.", "Fixed settings of the denser bands in PET-MAD: up to 12 hops that still have no saddle, and may decide the easiest path or the barrier that was asked for, get such bands from two starts, and keep the lower. Those have 7 to 35 images between their ends, whatever number the run has set, and springs of 5 eV/Å². FIRE moves them whole for up to 250 steps, and only then do their top images climb, by BFGS. They are given up 220 minutes into the search, and in this potential the search's other two limits on time are 180 minutes longer than usual.", "Fixed settings of DFT's correction of a hop: it takes up to 10 quasi-Newton steps, which start from the potential's force constants and move no atom over 0.2 Å. They end once the next is predicted to change the energy by under 0.02 eV, or 0.06 after the last that is allowed, and that change is added. A saddle whose first forces reach 0.15 eV/Å (rms) is also tested by a step off it, if any step is left.", "The remaining notes are on the crystal's structure and ground state.", "The gap in r²SCAN is typically 20 to 30% too narrow, by our tests."], "caution": "Some of these results are doubtful; see the notes after them.", "structure": {"cell": {"a": 5.459, "c": 10.918}, "sites": [["Ga", "2a", 0, 0, 0], ["Ga", "4d", 0, 0.5, 0.25], ["Al", "2b", 0, 0, 0.5], ["P", "8i", 0.2503, 0.2503, 0.375]], "relaxed_in": "r²SCAN", "starting_structure": "a calculated one from the Alexandria database"}, "values": {"barrier_in_all_three_directions_eV": 1.27, "hops_calculated_in_DFT": [{"between": "form B and form C", "length_Å": 2.23, "direction": "along ⟨221⟩", "saddle_above_the_lowest_form_eV": 1.2}, {"between": "form B and form C", "length_Å": 2.42, "direction": "along ⟨221⟩", "saddle_above_the_lowest_form_eV": 1.23}, {"between": "form A and form C", "length_Å": 2.4, "direction": "along ⟨221⟩", "saddle_above_the_lowest_form_eV": 1.27}], "energy_above_the_lowest_form_eV": {"form B": 0.0, "form A": 0.0}, "neighbours_of_the_moving_ion": {"at_the_limiting_saddle": "3 P at 2.33 Å and 2 Ga at 2.56 Å", "nearest_other_atom_there": "Al at 2.60 Å", "nearest_P_there_had_they_not_moved": "2.29 to 2.35 Å"}, "size_correction_in_the_barrier_eV": 0.04, "by_the_learned_potential_alone": {"barrier_in_all_three_directions_eV": 1.23, "energies_along_the_limiting_hop_without_size_correction_eV": [0.0, 0.34, 0.95, 1.21, 1.05, 0.73, 0.62], "limiting_hop_bows_by_Å": 0.0}}, "ground_state": {"method": "r²SCAN", "program": "dft", "energy_above_hull_meV_per_atom": 3, "magnetic_order": "none"}, "notes_on_the_results": {"notes": ["As the potential relaxes it, without DFT, the interstitial can rest in several forms. Form A is at (0.00, 0.50, 0.50), with 4 P at 2.37 Å, 4 Ga at 2.88 Å and 2 Al at 2.85 Å. Form B, which is 0.04 eV higher, is at (0.00, 0.00, 0.25), with 4 P at 2.37 Å, 5 Ga at 2.89 Å and 1 Al at 2.87 Å. Form C, which is 0.71 eV higher, is at (0.24, 0.24, 0.13), with 3 Ga at 2.58 Å, 6 P at 2.64 to 2.80 Å and 1 Al at 2.62 Å.", "The potential's figures are counted from its own lowest form, which it puts 0.04 eV below the one that is lowest in r²SCAN.", "On the potential's interstitial and saddle, r²SCAN found forces of 0.13 eV/Å (rms). Relaxing them in r²SCAN moved atoms by up to 0.20 Å. That took 1 step for the interstitial and 1 step for the saddle.", "The easiest path, which crosses the crystal in the ab plane, takes 1.23 eV, by a calculation that rests partly on structures which only the potential relaxed.", "In the supercell the potential has 1.21 eV for the saddle that limits its own easiest path, and on the same structures, with no atom moved, a second potential, PET-OMat, has 1.19 eV."]}, "run_times": {"this_property": ["The learned potential PET-MAD, relaxations and nudged elastic bands for an interstitial's hops, then single points of the smaller cell in PET-OMat (65 atoms, at least 3 paths, minima and saddles relaxed again with 321 atoms): 2.6 min on 16 vCPUs (AMD EPYC).", "The learned potential PET-MAD, finite-difference Hessian to precondition DFT's steps, 5 runs (65 atoms): 43 to 59 s each on 4 vCPUs (AMD EPYC), summing to 4.5 min.", "r²SCAN single point, 12 runs (65 atoms, 1 k-point, charged cell): 19 to 25 s each on 4 vCPUs (AMD EPYC), summing to 4.4 min.", "Together these used 78 vCPU-minutes."]}}